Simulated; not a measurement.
{"formula": "KCuSeBr6", "space_group": "C2", "property": "refractive index and optical absorption", "method": {"name": "r²SCAN+rVV10 by independent particles, moved to HSE06's gap, without excitons, local fields, phonons or spin–orbit coupling", "program": "dft", "known_error": "In our tests on 54 crystals with direct gaps over 1.2 eV, it missed the refractive index measured below the gap by 3% on average, while Abbe numbers were about a quarter too high, and absorption near the edge was often only half the measured."}, "notes": ["The onsets share the error of HSE06's gap. In our tests on 80 compounds of Cu or Ag, HSE06 missed the measured gap by 0.35 eV on average, and was usually too narrow.", "Coordinates of k are in the reciprocal axes of the conventional cell.", "The remaining notes are on the crystal's structure and ground state.", "r²SCAN binds monovalent Cu in halides too weakly against divalent Cu and the metal, by 0.3 to 0.5 eV for each Cu atom in our tests against measurement. So it makes the real CuCl, CuBr and CuI unstable, and halides with less Cu too stable.", "r²SCAN+rVV10 puts Cu's and Ag's filled d levels too high, so such a compound's gap is typically 1 to 2 eV too narrow, and can close."], "caution": "Some of these results are doubtful; see the notes after them.", "values": {"refractive_index_at_long_wavelengths": 2.5, "electronic_permittivity": 6.24, "refractive_index_at_589_nm": 3.26, "refractive_index_at_589_nm_by_polarisation": {"at 20° from c": 2.61, "along b": 3.57, "at 11° from a": 3.7}, "birefringence_at_long_wavelengths": 0.297, "birefringence_at_589_nm": 1.093, "abbe_number": null, "onset_of_direct_absorption_at_1_per_μm_eV": 1.92, "onset_above_band_gap_eV": 0.04, "onset_of_direct_absorption_at_10_per_μm_eV": 2.0, "direct_absorption_at_589_nm_per_μm": 30, "efficiency_of_an_ideal_solar_cell_0.5_μm_thick_by_direct_absorption_percent": 23.9}, "structure": {"cell": {"a": 6.513, "b": 12.775, "c": 6.783, "beta": 98.48}, "sites": [["K", "2a", 0, 0, 0], ["Cu", "2b", 0, 0.4007, 0.5], ["Se", "2b", 0, 0.6921, 0.5], ["Br", "4c", 0.1548, 0.5329, 0.3038], ["Br", "4c", 0.2059, 0.8224, 0.3073], ["Br", "4c", 0.202, 0.2085, 0.2117]], "relaxed_in": "r²SCAN+rVV10", "starting_structure": "a calculated one from the Alexandria database"}, "ground_state": {"method": "r²SCAN+rVV10", "program": "dft", "energy_above_hull_meV_per_atom": 109, "magnetic_order": "none"}, "notes_on_the_results": {"notes": ["Every transition is moved up by 0.87 eV, which makes the least direct gap 1.92 eV, as in HSE06. The band gap in HSE06 is 1.88 eV, and without phonons nothing is absorbed between the two.", "The transition across r²SCAN+rVV10's least direct gap, at a point near k = (0.18, 0, −0.28), is weak: its Kane energy 2|p|²/m is 0.19 eV, as a mean over polarisations. The first transition at that point whose mean Kane energy is 1 eV or more lies 2.24 eV higher. But absorption is strong just above that gap, so the transition across the least direct gap doesn't describe the edge.", "Some polarisation reaches 1 per μm at 1.92 eV, and at 2.06 eV all of them do, a spread of 0.14 eV. The first polarisation lies at 4° from a and the last nearly perpendicular to the ab plane, 90° apart.", "Up to 9 eV, the mean ε₂, smoothed by 0.1 eV, has peaks of 7.3 at 2.3 eV, 8.7 at 3.8 eV, 7.0 at 4.5 eV and 0.95 at 6.5 eV.", "Light of 589 nm lies above the direct gap, so the index there is the real part of a complex one, which we haven't tested and which can change fast with the wavelength. The mean index doesn't rise from 656 nm to 486, where it is 3.36 and 2.22, so it has no Abbe number.", "Sunlight (AM1.5G) offers 17.5 mA/cm² above the band gap of 1.88 eV, of which a film 500 nm thick on a mirror, with no reflection at its front, absorbs 16.5. With only the radiative loss of a perfect absorber with that gap, a film's efficiency would be 23.9%.", "Spin–orbit coupling, which is left out, narrows the band gap by 0.09 eV, and may move the onsets by as much."]}, "run_times": {"this_property": ["HSE06 single point with band energies (9 atoms, 4×4×4 k-mesh, bands at 3 k-points): 33 s on 16 vCPUs (Intel Xeon).", "r²SCAN+rVV10 single point with independent-particle optics (9 atoms, 60 k-points, 30-point k-mesh for the optics, 92 bands, k·p interpolation between the k-points): 93 s on 4 vCPUs (Intel Xeon).", "r²SCAN+rVV10 single point with independent-particle optics (9 atoms, 60 k-points, 1 k-point for the optics, 15 empty bands): 71 s on 4 vCPUs (Intel Xeon).", "Together these used 20 vCPU-minutes."]}}